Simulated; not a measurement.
{"formula": "AlTa3(PO4)6", "space_group": "R3", "property": "relaxed structure and formation energy", "method": {"name": "r²SCAN", "program": "dft", "known_error": "On oxides and halides in our tests, it missed measured formation enthalpies by 0.07 eV per atom and volumes by 1% on average. Its competing phases and elements may have used any of our builds. Put on one zero, their energies agreed within 0.13 meV per atom in nine of ten, but about one magnetic run in fifty ended in another state."}, "notes": ["A learned potential took the relaxation's first steps, and DFT finished it. No distortion of lower symmetry was looked for, except any that an order of spins or orbitals brings, so the crystal may be unstable against one.", "The values with spin–orbit coupling rest on a further run, with no atom moved. All the others leave it out.", "The hull is built from a list of measured and predicted phases of these elements, in the same method. Most of those were relaxed by a learned potential and then loosely by DFT, which in a few left the potential's cell as it was.", "In our tests the cohesive energies of 22 transition metals missed by 0.4 eV per atom on average, and a compound carries its elements' errors in proportion.", "A label such as Ta1 counts that element's sites, in the structure's order.", "The formation energy is relative to fcc Al, bcc Ta, black P (measured enthalpies usually start from red P or else from white P, which lies higher) and O₂ molecules.", "Our list of phases has no other structure of this formula, so none was compared.", "In a wide-gap oxide of Ti, V, Nb, Ta, Mo or W, the gap in r²SCAN is typically 0 to 15% below the measured edge of absorption, by our tests."], "values": {"formation_energy_eV_per_atom": -2.739, "energy_above_hull_meV_per_atom": 0, "cohesive_energy_eV_per_atom": 6.15, "band_gap_eV": 4.2, "gap_is_direct": false, "least_direct_gap_eV": 4.23, "density_g_per_cm3": 4.03, "volume_Å3_per_atom": 13.81, "magnetic_order": "none", "formation_energy_with_spin_orbit_eV_per_atom": -2.737, "band_gap_with_spin_orbit_eV": 4.13, "least_direct_gap_with_spin_orbit_eV": 4.16, "dimensions_of_bonding": 3, "is_polar": true, "nearest_neighbours_Å": {"P–O": 1.48, "Al–O": 1.87, "Ta–O": 1.94}, "neighbours": {"Al": "6 O (3 at 1.87 and 3 at 1.90 Å) [AlO₆ octahedron]", "Ta1, Ta2 and Ta3": "6 O at 1.94 to 1.98 Å [TaO₆ octahedron]", "P1 and P2": "4 O at 1.48 to 1.55 Å", "O1, O2, O3, O5, O6 and O7": "1 P at 1.54 to 1.55 Å and 1 Ta at 1.94 to 1.98 Å (P–O–Ta 153 to 158°)", "O4 and O8": "1 P at 1.48 to 1.49 Å and 1 Al at 1.87 to 1.90 Å (P–O–Al 151 to 153°)"}, "lowest_mixture_of_other_formulas": [{"formula": "TaO(PO4)", "space_group": "Pnma", "share_of_atoms": 0.618, "formation_energy_eV_per_atom": -2.812, "structure_is_from": "the Materials Project"}, {"formula": "AlP3O9", "space_group": "P2_1/c", "share_of_atoms": 0.382, "formation_energy_eV_per_atom": -2.554, "structure_is_from": "the Materials Project"}], "energy_above_that_mixture_meV_per_atom": -26}, "structure": {"cell": {"a": 8.584, "c": 22.076}, "sites": [["Al", "3a", 0, 0, 0.0004], ["Ta", "3a", 0, 0, 0.2169], ["Ta", "3a", 0, 0, 0.4994], ["Ta", "3a", 0, 0, 0.7151], ["P", "9b", 0.0045, 0.7272, 0.1042], ["P", "9b", 0.0144, 0.296, 0.6083], ["O", "9b", 0.0183, 0.1975, 0.265], ["O", "9b", 0.0324, 0.2005, 0.5517], ["O", "9b", 0.0357, 0.8303, 0.7633], ["O", "9b", 0.0415, 0.844, 0.0501], ["O", "9b", 0.1641, 0.6927, 0.8294], ["O", "9b", 0.1668, 0.4674, 0.329], ["O", "9b", 0.1645, 0.6966, 0.1156], ["O", "9b", 0.1799, 0.4722, 0.6177]], "relaxed_in": "r²SCAN", "before_relaxation": {"source": "a guess, made by putting other elements into another crystal's structure, and relaxing or resizing it with learned potentials", "space_group": "R3", "cell": {"a": 8.587, "c": 22.032}, "sites": [["Al", "3a", 0, 0, 0], ["Ta", "3a", 0, 0, 0.2172], ["Ta", "3a", 0, 0, 0.4993], ["Ta", "3a", 0, 0, 0.7153], ["P", "9b", 0.0041, 0.727, 0.1042], ["P", "9b", 0.0147, 0.2965, 0.6083], ["O", "9b", 0.0189, 0.1977, 0.2654], ["O", "9b", 0.0319, 0.2003, 0.5515], ["O", "9b", 0.0337, 0.8296, 0.7638], ["O", "9b", 0.0393, 0.8426, 0.0498], ["O", "9b", 0.1645, 0.6935, 0.8296], ["O", "9b", 0.1652, 0.468, 0.3293], ["O", "9b", 0.1653, 0.6981, 0.1154], ["O", "9b", 0.1806, 0.4729, 0.617]]}}, "notes_on_the_results": {"notes": ["Through its 6 O, Al shares corners with 6 P. Through its 6 O, each Ta shares corners with 6 P. Through its 4 O, each P shares corners with 1 Al and 3 Ta.", "The relaxed crystal is itself among the listed phases, one built by analogy with a form of AlNb₃P₆O₂₄.", "No moments survive from a start with parallel spins.", "The band gap is indirect, from Γ to the zone-boundary point k = (0, 0, 1.5). The least direct gap lies at the zone-boundary point k = (0, 0, 1.5). Here k is in the reciprocal axes of the conventional cell."]}, "run_times": {"relaxation_and_ground_state": ["The learned potential PET-MAD, first guess at the structure, which DFT may not use (34 atoms): 14 s on 4 vCPUs (Intel Xeon).", "r²SCAN single point, 2 runs (34 atoms): 18 s (3×3×3 k-mesh, spin-polarised) and 19 s (98 k-points) on 16 vCPUs (AMD EPYC).", "r²SCAN single point (34 atoms, 16 k-points): 15 s on 4 vCPUs (AMD EPYC).", "r²SCAN relaxation (34 atoms, 3×3×3 k-mesh, 6 steps): 17 s on 16 vCPUs (AMD EPYC).", "r²SCAN single point with band energies, 3 runs (34 atoms, 25 k-points): from 9 s (bands at 7 k-points) to 21 s (bands at 43 k-points) on 16 vCPUs (AMD EPYC), summing to 43 s.", "r²SCAN+SOC single point with band energies (34 atoms, 16 k-points, bands at 10 k-points): 33 s on 16 vCPUs (AMD EPYC).", "Together these used 37 vCPU-minutes."]}}